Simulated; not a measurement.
{"formula": "Mg2ZnTeO6", "space_group": "R3", "property": "spin–orbit splittings at the band edges", "method": {"name": "r²SCAN with spin–orbit coupling", "program": "dft", "known_error": "In our tests on 11 semiconductors with no atom heavier than tellurium, r²SCAN's split-off energies were typically 5% under the measured ones (in Carrier and Wei, arXiv:cond-mat/0403409), while its gaps are usually too narrow, and its spin splittings have had only one test against measurement (Sakano et al., arXiv:1205.3005)."}, "notes": ["The bands, and so the gap, were made self-consistent with spin–orbit coupling, with no atom moved.", "Coordinates of k are in the reciprocal axes of the conventional cell.", "The remaining notes are on the crystal's structure and ground state.", "The gap in r²SCAN is typically 20 to 30% too narrow, by our tests."], "values": {"r²SCAN_gap_without_the_coupling_eV": 2.99, "r²SCAN_gap_with_the_coupling_eV": 2.99, "valence_top_at": "near k = (0, 0, 0.62)", "conduction_bottom_at": "Γ", "valence_spin_splitting_meV": 5, "conduction_spin_splitting_meV": 0, "conduction_spin_splitting_coefficient_α_eV_Å": "under 0.05"}, "structure": {"cell": {"a": 5.161, "c": 13.894}, "sites": [["Mg", "3a", 0, 0, 0], ["Mg", "3a", 0, 0, 0.49], ["Zn", "3a", 0, 0, 0.2162], ["Te", "3a", 0, 0, 0.6953], ["O", "9b", 0.001, 0.7099, 0.6043], ["O", "9b", 0.0299, 0.3351, 0.7639]], "relaxed_in": "r²SCAN", "starting_structure": "a calculated one from the Alexandria database"}, "ground_state": {"method": "r²SCAN", "program": "dft", "energy_above_hull_meV_per_atom": 25, "magnetic_order": "none"}, "notes_on_the_results": {"notes": ["Without the coupling, neither edge is a threefold level that lies clear of the other bands, so no split-off energy is given.", "Spins at the valence edge: the band's two branches lie 5.2 meV apart. The edge is a valley away from the k-points at which time reversal makes them meet, so it has no linear coefficient.", "Spins at the conduction edge: the band's two branches lie within 1 meV of each other. Near Γ they have no splitting that is linear in k, or one with a coefficient under 0.05 eV Å."]}, "run_times": {"this_property": ["r²SCAN+SOC single point with band energies (10 atoms, 98 k-points, with a search for the band edges over many further k-points): 16 s on 16 vCPUs (AMD EPYC)."]}}